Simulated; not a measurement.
{"formula": "PaRu3Ga2", "space_group": "P-3m1", "property": "plasma frequency and Fermi velocity", "method": {"name": "r²SCAN", "program": "The DFT code and BoltzTraP2 26.3.1", "known_error": "In our tests on 28 metals, its plasma frequencies missed the measured ones by 13% in the median and were mostly too high, most of all in the magnets Fe and FeSn, at 1.7 and 2.6 times the measured."}, "notes": ["BoltzTraP2 interpolated the bands from 231 irreducible k-points. The sums over the Fermi surface are at 300 K, without spin–orbit coupling. The plasma frequency is Drude's, unscreened. All electrons are taken to have one mean free path λ, which isn't calculated. Correlations that make electrons heavier are left out.", "In reality an actinide's 5f bands are much changed by spin–orbit coupling and by correlation, which are left out, so these figures are only a rough guide wherever those bands reach the Fermi level.", "The remaining notes are on the crystal's structure and ground state.", "Few compounds of Pa have been made, so a missing competing phase is likelier than usual.", "DFT can miss strong correlation in the 5f bands of protactinium, so the real states at the Fermi level may be quite different."], "values": {"plasma_frequency_eV": 4.04, "rms_fermi_velocity_1e5_m_per_s": 5.25, "resistivity_times_mean_free_path_1e-16_ohm_m2": 16.3, "lowest_plasma_frequency_eV": 3.98, "highest_plasma_frequency_eV": 4.17, "resistivity_times_mean_free_path_along_best_axis_1e-16_ohm_m2": 15.2, "resistivity_times_mean_free_path_along_worst_axis_1e-16_ohm_m2": 17.0}, "structure": {"cell": {"a": 4.519, "c": 5.338}, "sites": [["Pa", "1a", 0, 0, 0], ["Ru", "1b", 0, 0, 0.5], ["Ru", "2d", "1/3", "2/3", 0.1957], ["Ga", "2d", "1/3", "2/3", 0.6718]], "relaxed_in": "r²SCAN", "starting_structure": "a calculated one from the Open Quantum Materials Database"}, "ground_state": {"method": "r²SCAN", "program": "dft", "energy_above_hull_meV_per_atom": 19, "magnetic_order": "none"}, "notes_on_the_results": {"notes": ["The plasma frequency is 3.98 eV in the ab plane and 4.17 along c, with a root mean square of 4.04. On their own k-mesh, these sums have 0.36 states per eV and atom at the Fermi level.", "The resistivity times λ is 17.0 × 10⁻¹⁶ Ω m² in the ab plane and 15.2 along c, with a harmonic mean of 16.3."]}, "run_times": {"this_property": ["r²SCAN single point with band energies, 3 runs (6 atoms, 486 k-points): from 13 s (bands at 102 k-points) to 30 s (bands at 320 k-points) on 4 vCPUs (Intel Xeon), summing to 62 s.", "BoltzTraP2, band interpolation and Boltzmann transport, 2 runs (6 atoms, 4 bands): 4 s (102 irreducible k-points) and 5 s (231 irreducible k-points) on 4 vCPUs (Intel Xeon).", "Together these used 4.7 vCPU-minutes."]}}